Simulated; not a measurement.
{"formula": "ThFe2Si2", "space_group": "I4/mmm", "property": "Bader charges", "method": {"name": "r²SCAN, with Bader's analysis of the density", "program": "our DFT code", "known_error": "In our tests on over 100 crystals, our DFT code's and VASP's mean charges of an element differed by 0.01 e in the median, and by about 0.3 e at most, in perchlorates, where our DFT code's match a calculation with all the electrons."}, "notes": ["A Bader charge is not an oxidation state: in a salt it's usually smaller, and in an alloy it also counts how the atoms share the space.", "Our own script averages the atoms' charges, and gives any maximum of the density on a bond between two like atoms of a non-metal or metalloid to those atoms.", "Electrons between the atoms, as in an electride, count as an atom's unless the density has a maximum there.", "The values leave out spin–orbit coupling.", "The remaining notes are on the crystal's structure and ground state.", "r²SCAN can give a metal moments that are too large, or that the real one lacks, and can choose the wrong order."], "caution": "The crystal's structure or ground state is in some doubt; see the notes after the results.", "structure": {"cell": {"a": 4.056, "c": 9.99}, "sites": [["Th", "2a", 0, 0, 0], ["Fe", "4d", 0, 0.5, 0.25], ["Si", "4e", 0, 0, 0.3723]], "relaxed_in": "r²SCAN", "starting_structure": "a calculated one from the Materials Project"}, "values": {"mean_charges_e": {"Th": 1.75, "Fe": -0.12, "Si": -0.76}, "mean_basin_volumes_Å3": {"Th": 21.1, "Fe": 13.3, "Si": 17.2}}, "ground_state": {"method": "r²SCAN", "program": "our DFT code", "energy_above_hull_meV_per_atom": 0, "magnetic_order": "antiferromagnetic"}, "notes_on_the_results": {"notes": ["The remaining notes are on the crystal's structure and ground state.", "In its magnetic order, a distortion strains the crystal by up to 1.4%, which is averaged out in the structure that is given."]}, "run_times": {"this_property": ["Our DFT code, r²SCAN single point with Bader charges (10 atoms, 576 k-points, spin-polarised): 31 s on 16 vCPUs (AMD EPYC)."]}}